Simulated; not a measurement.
{"formula": "Mg2Au3", "space_group": "Fdd2", "property": "electric field gradients and quadrupole couplings", "method": {"name": "r²SCAN", "program": "dft", "known_error": "These runs use's own PAW data, which differ from the ground state's."}, "notes": ["The gradients are for atoms at rest. Vzz is the tensor's principal value of largest size. A coupling is the size of eQVzz/h, for the isotope's tabulated quadrupole moment Q (Stone, IAEA, INDC(NDS)-0833, 2021). A site's number counts its element's sites in the structure's order.", "Spin–orbit coupling is left out, which can move the gradients at and beside Au. In our tests it moved some heavy elements' by next to nothing, and Bi's in Bi₂Se₃ by over half."], "caution": "Some of these results are doubtful; see the notes after them.", "values": {"sites": {"Mg": {"Vzz_1e21_V_per_m2": -0.56, "asymmetry": 0.57, "isotope": "25Mg", "quadrupole_coupling_size_MHz": 2.72, "highest_NQR_line_MHz": 0.772}, "Au1": {"Vzz_1e21_V_per_m2": 10.8, "asymmetry": 0.57, "Vzz_axis": "at 56° to its shortest bond (to Mg)", "isotope": "197Au", "quadrupole_coupling_size_MHz": 142, "highest_NQR_line_MHz": 74.9}, "Au2": {"Vzz_1e21_V_per_m2": -18.6, "asymmetry": 0.46, "Vzz_axis": "towards a neighbouring Au", "isotope": "197Au", "quadrupole_coupling_size_MHz": 246, "highest_NQR_line_MHz": 127}}}, "structure": {"cell": {"a": 9.63, "b": 13.869, "c": 5.246}, "sites": [["Mg", "16b", 0.0347, 0.1965, 0], ["Au", "8a", 0, 0, 0.0585], ["Au", "16b", 0.0412, 0.1072, 0.5275]], "relaxed_in": "r²SCAN", "starting_structure": "a calculated one from the Alexandria database"}, "ground_state": {"method": "r²SCAN", "program": "dft", "energy_above_hull_meV_per_atom": 30, "magnetic_order": "none"}, "notes_on_the_results": {"notes": ["By Löwdin's projections in the DFT code, Au1's d orbitals hold 9.82 electrons, and dxy + dx²−y² − (dxz + dyz)/2 − dz² is −0.01, with z along the axis of Vzz; Au2's d orbitals hold 9.80 electrons, and dxy + dx²−y² − (dxz + dyz)/2 − dz² is +0.03, with z along the axis of Vzz. These counts move charge from anions to cations, so they compare only between sites with like neighbours, and to about 0.03 electron. A positive imbalance makes Vzz more positive, but uneven p orbitals, which aren't counted, often outweigh it.", "The gradient at Au1 and Au2 is less sure than the known error says. Those of linear gold(I) were 11 to 38% too small, and those of square-planar gold(III) up to 1.9 mm/s off, most of all where the measured one is near zero.", "At Mg, a coarser mesh of k-points may change the gradient by up to a quarter, or by 0.04 × 10²¹ V/m² where it is small.", "The remaining notes are on the crystal's structure and ground state.", "The crystal lies 30 meV per atom above another structure of this formula, one from Alexandria in space group I4/mmm."]}, "run_times": {"this_property": ["r²SCAN single point with electric field gradients (10 atoms, 2,592 k-points): 2.0 min on 16 vCPUs (Intel Xeon).", "r²SCAN single point with electric field gradients on a coarser k-mesh as a check (10 atoms, 1,152 k-points): 36 s on 4 vCPUs (AMD EPYC).", "r²SCAN single point (10 atoms, 500 k-points): 31 s on 4 vCPUs (AMD EPYC).", "Together these used 36 vCPU-minutes."]}}